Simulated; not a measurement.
{"formula": "BaZnAs2", "space_group": "I4/mmm", "property": "band gap", "method": {"name": "HSE06, without phonons or spin–orbit coupling", "program": "dft", "known_error": "In our tests HSE06 closed several narrow gaps, of up to 0.3 eV, and an optical one of 0.75 eV. A zero can also be false where the real crystal has a lower symmetry."}, "caution": "The crystal's structure or ground state is in some doubt; see the notes after the results.", "structure": {"cell": {"a": 4.097, "c": 23.391}, "sites": [["Ba", "4e", 0, 0, 0.1125], ["Zn", "4d", 0, 0.5, 0.25], ["As", "4c", 0, 0.5, 0], ["As", "4e", 0, 0, 0.3147]], "relaxed_in": "r²SCAN+rVV10", "starting_structure": "a calculated one from the Alexandria database"}, "values": {"band_gap_eV": 0.0}, "ground_state": {"method": "r²SCAN+rVV10", "program": "dft", "energy_above_hull_meV_per_atom": 59, "band_gap_eV": 0.0, "magnetic_order": "none"}, "notes_on_the_results": {"notes": ["The valence and conduction bands overlap, by at least 0.27 eV.", "The remaining notes are on the crystal's structure and ground state.", "The ground state's bands, in r²SCAN+rVV10, touch or overlap only slightly, and that functional can close a real gap."]}, "run_times": {"this_property": ["HSE06 single point with band energies (8 atoms, 147 k-points, bands at 11 k-points): 28 s on 16 vCPUs (AMD EPYC)."]}}